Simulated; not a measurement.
{"formula": "BaSr2ZnO4", "space_group": "Cmcm", "property": "spin–orbit splittings at the band edges", "method": {"name": "r²SCAN with spin–orbit coupling", "program": "dft", "known_error": "In our tests on 11 semiconductors with no atom heavier than tellurium, r²SCAN's split-off energies were typically 5% under the measured ones (in Carrier and Wei, arXiv:cond-mat/0403409), while its gaps are usually too narrow, and its spin splittings have had only one test against measurement (Sakano et al., arXiv:1205.3005)."}, "notes": ["The bands, and so the gap, were made self-consistent with spin–orbit coupling, with no atom moved.", "The crystal has an inversion, which with time reversal keeps every level twofold, so no band's spins are split.", "Coordinates of k are in the reciprocal axes of the conventional cell.", "The remaining notes are on the crystal's structure and ground state.", "The gap in r²SCAN is typically 20 to 30% too narrow, by our tests."], "structure": {"cell": {"a": 3.58, "b": 12.109, "c": 12.345}, "sites": [["Ba", "4c", 0, 0.1059, 0.25], ["Sr", "8f", 0, 0.369, 0.0459], ["Zn", "4c", 0, 0.8335, 0.25], ["O", "4a", 0, 0, 0], ["O", "4c", 0, 0.4218, 0.25], ["O", "8f", 0, 0.2658, 0.6264]], "relaxed_in": "r²SCAN", "starting_structure": "a calculated one from the Alexandria database"}, "values": {"r²SCAN_gap_without_the_coupling_eV": 3.35, "r²SCAN_gap_with_the_coupling_eV": 3.34, "valence_top_at": "near k = (0.5, 0.51, 0)", "conduction_bottom_at": "Γ", "valence_spin_splitting_meV": 0, "valence_spin_splitting_coefficient_α_eV_Å": 0, "conduction_spin_splitting_meV": 0, "conduction_spin_splitting_coefficient_α_eV_Å": 0}, "ground_state": {"method": "r²SCAN", "program": "dft", "energy_above_hull_meV_per_atom": 23, "magnetic_order": "none"}, "notes_on_the_results": {"notes": ["Without the coupling, neither edge is a threefold level that lies clear of the other bands, so no split-off energy is given."]}, "run_times": {"this_property": ["r²SCAN+SOC single point with band energies (16 atoms, 48 k-points, with a search for the band edges over many further k-points): 35 s on 16 vCPUs (AMD EPYC)."]}}